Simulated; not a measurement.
{"formula": "V2Rh5Ir", "space_group": "Amm2", "property": "relaxed structure and formation energy", "method": {"name": "r²SCAN", "program": "dft", "known_error": "On alloys and other crystals with few anions or none in our tests, it missed measured formation enthalpies by 0.05 eV per atom and volumes by 1.5% on average. Its competing phases and elements may have used any of our builds. Put on one zero, their energies agreed within 0.13 meV per atom in nine of ten, but about one magnetic run in fifty ended in another state."}, "notes": ["A learned potential took the relaxation's first steps, and DFT finished it. No distortion of lower symmetry was looked for, except any that an order of spins or orbitals brings, so the crystal may be unstable against one.", "The values with spin–orbit coupling rest on a further run, with no atom moved. All the others leave it out.", "The hull is built from a list of measured and predicted phases of these elements, in the same method. Most of those were relaxed by a learned potential and then loosely by DFT, which in a few left the potential's cell as it was.", "In our tests the cohesive energies of 22 transition metals missed by 0.4 eV per atom on average, and a compound carries its elements' errors in proportion.", "The states at the Fermi level are averaged over about 0.1 eV.", "A label such as V1 counts that element's sites, in the structure's order.", "The formation energy is relative to bcc V, fcc Rh and fcc Ir.", "Our list of phases has no other structure of this formula, so none was compared."], "values": {"formation_energy_eV_per_atom": -0.45, "energy_above_hull_meV_per_atom": 0, "cohesive_energy_eV_per_atom": 5.91, "band_gap_eV": 0.0, "states_at_fermi_level_per_eV_per_atom": 0.53, "unenhanced_sommerfeld_coefficient_mJ_per_K2_per_mol_of_atoms": 1.25, "density_g_per_cm3": 12.46, "volume_Å3_per_atom": 13.47, "magnetic_order": "none", "formation_energy_with_spin_orbit_eV_per_atom": -0.45, "band_gap_with_spin_orbit_eV": 0.0, "states_at_fermi_level_with_spin_orbit_per_eV_per_atom": 0.54, "dimensions_of_bonding": 3, "is_polar": true, "nearest_neighbours_Å": {"V–Ir": 2.64, "V–Rh": 2.64}, "neighbours": {"V1": "2 Ir at 2.64 Å and 10 Rh (4 at 2.65, 4 at 2.69 and 2 at 2.70 Å) [anticuboctahedron]", "V2": "10 Rh at 2.64 to 2.70 Å and 2 Ir at 2.69 Å [anticuboctahedron]", "Rh1": "4 V (2 at 2.64 and 2 at 2.69 Å) and 8 Rh (4 at 2.65, 2 at 2.68 and 2 at 2.71 Å) [anticuboctahedron]", "Rh2": "4 V (2 at 2.65, 1 at 2.69 and 1 at 2.70 Å), 6 Rh at 2.65 to 2.71 Å and 2 Ir at 2.66 Å [anticuboctahedron]", "Rh3": "4 V (2 at 2.65, 1 at 2.69 and 1 at 2.70 Å), 6 Rh (4 at 2.65, 1 at 2.68 and 1 at 2.70 Å) and 2 Ir at 2.68 and 2.71 Å [anticuboctahedron]", "Ir": "4 V (2 at 2.64 and 2 at 2.69 Å) and 8 Rh (4 at 2.66, 2 at 2.68 and 2 at 2.71 Å) [anticuboctahedron]"}, "shortest_distances_of_other_pairs_Å": {"V–V": 3.77}, "lowest_mixture_of_other_formulas": [{"formula": "VRh3", "space_group": "P6_3/mmc", "share_of_atoms": 0.833, "formation_energy_eV_per_atom": -0.424, "structure_is_from": "the Materials Project"}, {"formula": "VIr3", "space_group": "P6_3/mmc", "share_of_atoms": 0.167, "formation_energy_eV_per_atom": -0.554, "structure_is_from": "the Materials Project"}], "energy_above_that_mixture_meV_per_atom": -4}, "structure": {"cell": {"a": 4.289, "b": 5.375, "c": 9.349}, "sites": [["V", "2a", 0, 0, 0], ["V", "2b", 0.5, 0, 0.3357], ["Rh", "2a", 0, 0, 0.5], ["Rh", "4d", 0, 0.2482, 0.2511], ["Rh", "4e", 0.5, 0.2493, 0.0844], ["Ir", "2b", 0.5, 0, 0.8355]], "relaxed_in": "r²SCAN", "before_relaxation": {"source": "a calculated one from the Open Quantum Materials Database", "space_group": "Amm2", "cell": {"a": 4.314, "b": 5.409, "c": 9.38}, "sites": [["V", "2a", 0, 0, 0], ["V", "2b", 0.5, 0, 0.3336], ["Rh", "2a", 0, 0, 0.499], ["Rh", "4d", 0, 0.2483, 0.2506], ["Rh", "4e", 0.5, 0.2485, 0.083], ["Ir", "2b", 0.5, 0, 0.8345]]}}, "notes_on_the_results": {"notes": ["The VRh₃ in the mixture lies 9 meV per atom below a measured form, which is in space group Pm-3m (COD 1523066).", "The VIr₃ in the mixture lies 19 meV per atom below a measured form, which is in space group Pm-3m (COD 1538096).", "No lower state came from starting with parallel spins."]}, "run_times": {"relaxation_and_ground_state": ["The learned potential PET-OMat, first guess at the structure, which DFT may not use (8 atoms): 9 s on 4 vCPUs (AMD EPYC).", "r²SCAN single point, 5 runs (8 atoms): from 12 s (300 k-points, light settings) to 30 s (864 k-points) on 4 vCPUs (AMD EPYC), summing to 1.7 min.", "r²SCAN relaxation (8 atoms, 360 k-points, 5 steps): 12 s on 16 vCPUs (AMD EPYC).", "r²SCAN single point with band energies (8 atoms, 420 k-points, bands at 317 k-points): 15 s on 16 vCPUs (AMD EPYC).", "r²SCAN single point with density of states (8 atoms, 216 k-points, 1,728-point k-mesh for the density of states): 11 s on 16 vCPUs (AMD EPYC).", "r²SCAN+SOC single point with density of states (8 atoms, 216 k-points, 1,728-point k-mesh for the density of states): 30 s on 16 vCPUs (AMD EPYC).", "Together these used 25 vCPU-minutes."]}}